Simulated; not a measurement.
{"formula": "PbBi4Te7", "space_group": "P-3m1", "property": "Seebeck coefficient against doping and temperature", "of": {"carriers": "electrons"}, "method": {"name": "Boltzmann equation at a constant relaxation time, on r²SCAN's bands with spin–orbit coupling and without rVV10", "program": "The DFT code and BoltzTraP2 26.3.1", "known_error": "In our tests on six undoped semimetals at 300 K, it had the wrong sign in four, and missed the measured coefficients by 9 to 177 μV/K. In later tests with the DFT code on ScAs and WSi₂, whose bands overlap by over 1 eV, it had the right signs, and missed their small coefficients by up to 7 μV/K. In our tests on 18 doped crystals with gaps under 1 eV in r²SCAN, it missed 76 measured coefficients by 24 μV/K in the median, and nine in ten by under 100. Our checks add no k-points between the lines that a note describes, so a value can occasionally be off by several times what they show, above all where many bands cross near an edge, as in a supercell."}, "notes": ["Each mass is that of one parabolic band with as many electrons and the same conductivity or Seebeck coefficient. Those are of the electrons alone, and count the undoped crystal's own among them.", "While one sign of carrier conducts, the coefficient depends on how the relaxation time changes with energy, and not on its length. The second set of values has scattering in proportion to the density of states, which in doped crystals missed measurements by more, nearly always falling short, and sometimes had the wrong sign.", "Doping only moves the Fermi level in the static crystal's bands, which is crude at 10²¹ per cm³. Phonon drag and polarons are left out, and whether the crystal can be so doped or so heated isn't calculated.", "The remaining notes are on the crystal's structure and ground state.", "The ground state's two gaps alone don't show whether spin–orbit coupling has inverted the bands.", "Without spin–orbit coupling, the gap in r²SCAN+rVV10 of a compound of Pb, Bi or Po can be far wider than the real one, as it is in PbTe and Bi₂Te₃.", "With spin–orbit coupling a gap in r²SCAN+rVV10 is usually too narrow, unless the bands are inverted, so it needn't be nearer the real one than the gap without."], "caution": "Some of these results are doubtful; see the notes after them.", "values": {"net_doping_per_cm3": [1e+18, 1e+19, 1e+20, 1e+21], "seebeck_coefficient_microvolt_per_K": {"300 K": [-39, -165, -46, null], "600 K": [16, -38, -90, null], "900 K": [4, -14, -102, null]}, "seebeck_coefficient_with_scattering_by_density_of_states_microvolt_per_K": {"300 K": [-108, -129, -20, null], "600 K": [-94, -104, -51, null], "900 K": [-84, -86, -65, null]}, "seebeck_coefficient_by_axis_microvolt_per_K": {"a": {"300 K": [-57, -167, -46, null], "600 K": [-5, -55, -90, null], "900 K": [-17, -33, -103, null]}, "c": {"300 K": [266, -58, -48, null], "600 K": [274, 241, -115, null], "900 K": [null, null, null, null]}}, "conductivity_over_relaxation_time_1e18_per_ohm_m_s": {"300 K": [0.48, 1.2, 8.5, null], "600 K": [2.6, 2.7, 8.0, null], "900 K": [5.4, 5.5, 8.3, null]}, "conductivity_over_relaxation_time_by_axis_1e18_per_ohm_m_s": {"a": {"300 K": [0.68, 1.8, 12, null], "600 K": [3.6, 3.9, 12, null], "900 K": [7.4, 7.5, 12, null]}, "c": {"300 K": [0.084, 0.089, 0.51, null], "600 K": [0.59, 0.47, 0.56, null], "900 K": [1.4, 1.3, 1.0, null]}}, "undoped_seebeck_coefficient_microvolt_per_K": {"300 K": 24, "600 K": 23, "900 K": 6}, "undoped_seebeck_coefficient_with_scattering_by_density_of_states_microvolt_per_K": {"300 K": -82, "600 K": -92, "900 K": -84}, "undoped_seebeck_coefficient_by_axis_microvolt_per_K": {"a": {"300 K": 3, "600 K": 1, "900 K": -15}, "c": {"300 K": 306, "600 K": 276, "900 K": null}}, "undoped_conductivity_over_relaxation_time_1e18_per_ohm_m_s": {"300 K": 0.46, "600 K": 2.6, "900 K": 5.4}, "undoped_conductivity_over_relaxation_time_by_axis_1e18_per_ohm_m_s": {"a": {"300 K": 0.65, "600 K": 3.6, "900 K": 7.4}, "c": {"300 K": 0.096, "600 K": 0.6, "900 K": 1.4}}, "undoped_carriers_of_each_sign_per_cm3": {"300 K": 2.1e+18, "600 K": 1.5e+19, "900 K": 4e+19}, "fermi_level_above_the_conduction_band_bottom_eV": {"300 K": [-0.01, 0.03, 0.18, null], "600 K": [0.0, 0.02, 0.17, null], "900 K": [0.03, 0.04, 0.15, null]}, "conductivity_mass_in_electron_masses": {"300 K": [0.24, 0.25, 0.33, null], "600 K": [0.29, 0.29, 0.36, null], "900 K": [0.35, 0.35, 0.39, null]}, "seebeck_mass_in_electron_masses": {"300 K": [0.4, 0.4, 0.34, null], "600 K": [0.38, 0.38, 0.37, null], "900 K": [0.39, 0.4, 0.42, null]}, "highest_power_factor_over_relaxation_time_1e10_W_per_m_K2_s": {"300 K": 5.8, "600 K": 16, "900 K": 27}, "doping_at_that_power_factor_per_cm3": {"300 K": 7e+20, "600 K": 7e+20, "900 K": 9e+20}, "seebeck_coefficient_at_that_power_factor_microvolt_per_K": {"300 K": -42, "600 K": -67, "900 K": -83}, "with_a_coefficient_of_at_least_100_microvolt_per_K": {"highest_power_factor_over_relaxation_time_1e10_W_per_m_K2_s": {"300 K": 3.8, "600 K": 6.5, "900 K": 15}, "doping_at_that_power_factor_per_cm3": {"300 K": 2e+19, "600 K": 7e+19, "900 K": 2e+20}, "seebeck_coefficient_at_that_power_factor_microvolt_per_K": {"300 K": -130, "600 K": -101, "900 K": -100}}, "gap_of_these_bands_eV": 0.06}, "structure": {"cell": {"a": 4.423, "c": 24.685}, "sites": [["Pb", "1a", 0, 0, 0], ["Bi", "2d", "1/3", "2/3", 0.1616], ["Bi", "2d", "1/3", "2/3", 0.4179], ["Te", "1b", 0, 0, 0.5], ["Te", "2c", 0, 0, 0.2299], ["Te", "2d", "1/3", "2/3", 0.651], ["Te", "2d", "1/3", "2/3", 0.9207]], "relaxed_in": "r²SCAN+rVV10", "starting_structure": "a calculated one from the Materials Project"}, "ground_state": {"method": "r²SCAN+rVV10", "program": "dft", "energy_above_hull_meV_per_atom": 1, "magnetic_order": "none"}, "notes_on_the_results": {"notes": ["The undoped crystal's own electrons and holes change the coefficient by 10 μV/K or more up to 10¹⁹ per cm³ at 300 K, up to 10¹⁹ at 600 K and up to 10²⁰ at 900 K, and the second set's often at heavier doping and lower temperature too. Those values, of which some even have their sign reversed, hang on the gap, and on giving electrons and holes the same relaxation time. r²SCAN usually makes a gap too narrow. HSE06 gives these bands a gap of 0.07 eV.", "The bands have a gap of 0.06 eV, against a gap of 0.73 eV without spin–orbit coupling. A narrow gap or an overlap can change much with the method, and these results with it.", "The sums count the calculated bands' states within 1.2 eV of the band edges, with BoltzTraP2's limit on the Fermi function's argument (fd._FD_XMAX) set to 60. For the second set, our script finds the mean squared velocity at each energy in bins of 0.005 meV, on up to eight randomly shifted k-meshes.", "BoltzTraP2 interpolated the bands from 937 k-points that symmetry leaves distinct, and misses further points near the edges by about 1 meV. The crystal's lattice planes lie up to 24.7 Å apart, so each k-point near a band edge was put on a line of 16 across the zone, at right angles to those planes. As a check, the sums were repeated with lines of half as many, and with a Fourier series that is smoother from one line to the next, and on a coarser mesh of the interpolated bands, each time with other random shifts. That changes the given tables of Seebeck coefficients and conductivities by 5% or less, with a coefficient's size taken as at least 86 μV/K and at most 500. Any that it changes by over 5%, or doesn't give, is null, as is an axis's coefficient wherever its conductivity is. So is any mass or power factor that rests on one, or itself changes by over 10%, or whose best doping isn't settled.", "The undoped values hang on the gap, and the coefficient above all on the assumption that electrons and holes have the same relaxation time. At 300, 600 and 900 K the two sets disagree even in its sign, so the bands alone don't settle it.", "A Seebeck coefficient is also null where the Fermi level would lie over 0.5 eV beyond the gap, which wasn't calculated.", "The values without an axis are for grains of all orientations side by side. It can conduct under 5% as well along c as it does at best, so the coefficient there is of little use, and a few carriers of the other sign can set it.", "The highest power factor is sought among the dopings of 10¹⁷ to 10²¹ per cm³ that give the coefficient the carriers' own sign, and leave the Fermi level within 0.5 eV of the gap. At 300, 600 and 900 K it is still rising at one of those limits. At 300, 600 and 900 K its coefficient is under 100 μV/K in size, so the carriers' own conduction of heat would leave a poor thermoelectric."]}, "run_times": {"this_property": ["r²SCAN single point, 2 runs (12 atoms): 12 s (25 k-points) and 23 s (144 k-points) on 4 vCPUs (AMD EPYC).", "r²SCAN single point with band energies (12 atoms, 98 k-points, bands at 38 k-points): 11 s on 16 vCPUs (AMD EPYC).", "r²SCAN single point with band energies (12 atoms, 98 k-points, bands at 3 k-points): 18 s on 4 vCPUs (AMD EPYC).", "r²SCAN+SOC single point with band energies, 4 runs (12 atoms, 98 k-points): from 24 s (bands at 19 k-points) to 57 s (bands at 67 k-points) on 16 vCPUs (AMD EPYC), summing to 2.6 min.", "r²SCAN+SOC single point with band energies, 4 runs (12 atoms, 98 k-points): from 1.9 min to 3.6 min (both of those: bands at 200 k-points) on 16 vCPUs (Intel Xeon), summing to 10 min.", "BoltzTraP2, band interpolation and Boltzmann transport, 4 runs (12 atoms, 13 bands): from 26 s (473 irreducible k-points) to 62 s (937 irreducible k-points) on 4 vCPUs (AMD EPYC), summing to 3.3 min.", "Together these used 3.8 vCPU-hours."]}}